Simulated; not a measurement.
{"formula": "LaAg5S4", "space_group": "C2/m", "property": "elastic stiffness", "method": {"name": "r²SCAN, from the stresses under strains of about 1% with the atoms relaxed, at 0 K", "program": "dft", "known_error": "In our tests of r²SCAN on semiconductors and insulators without moments, the bulk modulus was typically 6% from the measured one (167 crystals), and the shear modulus 4%, mostly too high (57)."}, "notes": ["The constants are the independent ones, in Voigt's notation, with x along a and y in the plane of a and b.", "The first three moduli are a polycrystal's, as Hill's means of Reuss's and Voigt's bounds, and they give the sound speeds and the Debye temperature. The hydrostatic bulk modulus is a single crystal's, in the limit of zero pressure. The minimum conductivity is Cahill's estimate of what vibrations alone would carry in the same solid fully disordered, at high temperature, and isn't the crystal's.", "An elastically stable crystal can still have unstable vibrations.", "The remaining notes are on the crystal's structure and ground state.", "r²SCAN puts Cu's and Ag's filled d levels too high, so such a compound's gap is typically 0.6 to 1.1 eV too narrow, and can close."], "caution": "Some of these results are doubtful; see the notes after them.", "values": {"bulk_modulus_GPa": 58.0, "shear_modulus_GPa": 13.0, "young_modulus_GPa": 36.3, "poisson_ratio": 0.4, "elastically_stable": true, "elastic_constants_GPa": {"C11": 108, "C12": 51.5, "C13": 54.8, "C22": 105, "C23": 37.0, "C33": 62.0, "C44": 6.2, "C55": 22.2, "C66": 10.2, "C15": -13.0, "C25": -5.1, "C35": -6.0, "C46": -4.2}, "density_g_per_cm3": 6.03, "hydrostatic_bulk_modulus_GPa": 53.6, "bulk_modulus_bounds_GPa": [53.6, 62.3], "shear_modulus_bounds_GPa": [9.5, 16.5], "universal_anisotropy_index": 3.8, "bulk_over_shear_modulus": 4.46, "young_moduli_along_x_y_z_GPa": [52.4, 76.8, 32.6], "linear_compressibilities_along_x_y_z_per_TPa": [1.15, 4.7, 12.8], "longitudinal_sound_speed_km_per_s": 3.54, "transverse_sound_speed_km_per_s": 1.47, "mean_sound_speed_km_per_s": 1.66, "debye_temperature_K": 176, "minimum_lattice_thermal_conductivity_W_per_m_K": 0.46}, "structure": {"cell": {"a": 8.185, "b": 14.099, "c": 4.257, "beta": 115.2}, "sites": [["Ag", "2a", 0, 0, 0], ["Ag", "8j", 0.2313, 0.3207, 0.2184], ["La", "2d", 0, 0.5, 0.5], ["S", "4h", 0, 0.2929, 0.5], ["S", "4i", 0.2349, 0, 0.7881]], "relaxed_in": "r²SCAN", "starting_structure": "a calculated one from the Alexandria database"}, "ground_state": {"method": "r²SCAN", "program": "dft", "energy_above_hull_meV_per_atom": 56, "magnetic_order": "none"}, "notes_on_the_results": {"notes": ["The crystal is so anisotropic that its polycrystal's shear modulus, and what follows from that, is only a rough guide."]}, "run_times": {"this_property": ["r²SCAN relaxation in a fixed cell for the elastic constants, 9 runs (10 atoms, 250 k-points): from 11 s (1 step) to 40 s (5 steps) on 16 vCPUs (AMD EPYC), summing to 3.8 min.", "r²SCAN single point for the elastic constants (10 atoms, 250 k-points): 25 s on 4 vCPUs (AMD EPYC).", "Together these used 63 vCPU-minutes."]}}